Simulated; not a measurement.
{"formula": "Ba3Sr2CaO6", "space_group": "C2/m", "property": "lattice thermal conductivity", "of": {"temperature_K": 300}, "method": {"name": "the phonons' Boltzmann equation with three-phonon, four-phonon and isotope scattering, and wave-like tunnelling between branches, on forces from r²SCAN", "program": "The DFT code, phono3py 4.13 and FourPhonon 1.3, with our own scripts for the force constants", "known_error": "In our test of r²SCAN near 300 K on 7 crystals with such strongly damped phonons, it was typically a factor of 1.4 from the measured value, and mostly too low."}, "notes": ["Ba and Sr are ordered here on sites with like surroundings, over which a real sample may mix them at random. The conductivity is the ordered model's. Scattering by disorder is left out, so the disordered alloy's may be several times lower, above all where it mixes unlike masses.", "The conductivity is a mean over directions, for the perfect lattice as it is at 0 K, whether or not that survives to this temperature.", "The force constants were fitted to the forces in 118 randomly displaced supercells, with Born charges found by perturbation theory with r²SCAN.", "The strongest bonds set the cubic forces' share, which says little of a loosely held atom.", "The carriers' medians are weighted by the heat that each mode carries, and that of the free path needn't be the product of the other two. These medians follow whichever modes still carry the heat, so more scattering can raise them.", "Branches are counted from the lowest at each wavevector.", "The phonons' mesh has 810 wavevectors, and a listed mode's share of the heat is that of all its equivalent wavevectors together. The modes nearest Γ also stand for the longer waves that the mesh misses, so their shares, and those of the lowest frequencies, depend on the mesh.", "Tunnelling between branches is in the conductivity, and is left out of the shares of the heat and of the medians.", "An element's sites are numbered in the order in which the structure lists them.", "Wavevectors q are in the reciprocal axes of the conventional cell.", "The remaining notes are on the crystal's structure and ground state.", "The gap in r²SCAN is typically 20 to 30% too narrow, by our tests."], "caution": "Some of these results are doubtful; see the notes after them.", "structure": {"cell": {"a": 6.465, "b": 11.194, "c": 6.517, "beta": 109.3}, "sites": [["Ba", "2a", 0, 0, 0], ["Ba", "4g", 0, 0.3344, 0], ["Sr", "4h", 0, 0.167, 0.5], ["Ca", "2d", 0, 0.5, 0.5], ["O", "4i", 0.2537, 0, 0.7302], ["O", "8j", 0.2376, 0.3387, 0.7288]], "relaxed_in": "r²SCAN", "starting_structure": "a calculated one from the Alexandria database"}, "values": {"conductivity_W_per_m_K": 2.2, "conductivity_by_axis_W_per_m_K": {"a": 2.3, "b": 2.0, "c": 2.4}, "principal_conductivities_W_per_m_K": [2.0, 2.2, 2.5], "isotopically_pure_conductivity_W_per_m_K": 2.2, "conductivity_in_100_nm_grains_W_per_m_K": 1.8, "conductivity_by_axis_within_one_100_nm_grain_W_per_m_K": {"a": 1.8, "b": 1.7, "c": 1.8}, "frequency_below_which_heat_is_carried_in_100_nm_grains_cm-1": {"50%": 66, "90%": 306}, "percent_of_heat_by_the_lowest_three_branches_in_100_nm_grains": 55, "lattice_thermal_diffusivity_mm2_per_s": 1.1, "isochoric_heat_capacity_MJ_per_m3_K": 2.05, "heat_carriers": {"median_free_path_nm": 14, "median_speed_km_per_s": 2.4, "median_lifetime_ps": 5.3, "percent_of_heat_capacity_that_carries_half_the_heat": 0.93}, "frequency_below_which_heat_is_carried_cm-1": {"50%": 55, "90%": 245}, "percent_of_heat_by_frequency_cm-1": {"0 to 50": 46, "50 to 100": 30, "100 to 150": 11, "150 to 200": 1, "200 to 250": 2, "250 to 300": 2, "300 to 350": 2, "350 to 400": 3, "over 400": 2}, "percent_of_heat_by_branch": {"1": 21, "2": 25, "3": 19, "4": 2, "5": 3, "6": 3, "7 to 36": 28}, "modes_that_carry_the_most_heat": [{"branch": 2, "at": "q = (1/9, 0, −1/9)", "equivalent_wavevectors": 2, "frequency_cm-1": 20, "speed_km_per_s": 2.8, "lifetime_ps": 130, "percent_of_heat": 4.8}, {"branch": 3, "at": "q = (0, 0, 1/9)", "equivalent_wavevectors": 2, "frequency_cm-1": 32, "speed_km_per_s": 5.2, "lifetime_ps": 27, "percent_of_heat": 3.4}, {"branch": 1, "at": "q = (1/9, 0, −1/9)", "equivalent_wavevectors": 2, "frequency_cm-1": 19, "speed_km_per_s": 2.6, "lifetime_ps": 100, "percent_of_heat": 3.4}, {"branch": 1, "at": "q = (0, 1/5, 0)", "equivalent_wavevectors": 2, "frequency_cm-1": 17, "speed_km_per_s": 2.7, "lifetime_ps": 80, "percent_of_heat": 2.9}, {"branch": 3, "at": "q = (1/9, 0, 0)", "equivalent_wavevectors": 2, "frequency_cm-1": 31, "speed_km_per_s": 5.0, "lifetime_ps": 22, "percent_of_heat": 2.6}, {"branch": 1, "at": "q = (1/9, 0, 1/9)", "equivalent_wavevectors": 2, "frequency_cm-1": 28, "speed_km_per_s": 2.8, "lifetime_ps": 61, "percent_of_heat": 1.7}, {"branch": 1, "at": "q = (0, 1/5, 1/9)", "equivalent_wavevectors": 4, "frequency_cm-1": 24, "speed_km_per_s": 2.7, "lifetime_ps": 26, "percent_of_heat": 1.6}, {"branch": 1, "at": "q = (1/9, 1/5, 0)", "equivalent_wavevectors": 4, "frequency_cm-1": 23, "speed_km_per_s": 2.6, "lifetime_ps": 28, "percent_of_heat": 1.5}], "heat_capacity_weighted_anharmonic_linewidth_percent_of_frequency": 7.2, "cubic_forces_at_classical_thermal_displacements_percent_of_harmonic": 17, "four_phonon_percent_of_heat_carrying_phonons_scattering": 12, "tunnelling_percent_of_conductivity": 19}, "ground_state": {"method": "r²SCAN", "program": "dft", "energy_above_hull_meV_per_atom": 54, "magnetic_order": "none"}, "notes_on_the_results": {"notes": ["The direction of the lowest principal value lies along b.", "The conductivity would be 12% higher without four-phonon scattering, and unchanged in the relaxation-time approximation.", "Our own correction for the longest sound waves, which phono3py's mesh samples poorly, gives 11% of the conductivity.", "The grains' walls are taken to scatter every phonon. The conductivity in grains includes 0.43 W/(m K) of tunnelling, which was calculated again with the walls' scattering added to the modes' widths. The values by axis within one grain include tunnelling.", "Tunnelling isn't calculated again for the mean values without four-phonon scattering and with one isotope of each element, but is held at 0.43 W/(m K).", "By the fitted force constants, the lowest optical mode at Γ is 76 cm⁻¹, with 91% of its kinetic energy on Ba (91% on Ba2); and the lowest mode of the waves that double the cell, at q = (0, 0, 1/2), is 53 cm⁻¹, moving the atoms mostly along b, with 99% of its kinetic energy on Ba (70% on Ba2 and 29% on Ba1). A mode can be low because its atoms are heavy, so these shares needn't show which atom is held most loosely.", "At 300 K its phonons are strongly damped. Heat then also shifts their frequencies, which is left out, and can change the value by a third or more.", "A separate calculation of its harmonic spectrum, by frozen waves, found no imaginary mode at its own wavevectors."]}, "run_times": {"this_property": ["Drawing of randomly displaced supercells: 2 s on 4 vCPUs (AMD EPYC).", "r²SCAN single point, 62 runs: from 6 s to 12 s (both of those: 60 atoms, 4 k-points) on 16 vCPUs, summing to 9.0 min.", "r²SCAN single point, 60 runs: from 11 s (36 atoms, 4 k-points) to 25 s (36 atoms, 9 k-points) on 4 vCPUs (AMD EPYC), summing to 17 min.", "r²SCAN DFPT permittivity and Born charges with their ground state (12 atoms, 84 k-points, further k-points of its own for the field's response): 17 s on 16 vCPUs (AMD EPYC).", "phono3py and FourPhonon, phonon Boltzmann transport with three-phonon scattering and randomly sampled four-phonon processes, after a fit of force constants to given forces (12 atoms, 810 three-phonon q-points): 7.1 min on 16 vCPUs (AMD EPYC).", "Together these used 5.5 vCPU-hours."]}}